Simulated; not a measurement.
{"formula": "Sr3MoN4", "space_group": "C2/c", "property": "dielectric response", "method": {"name": "r²SCAN perturbation theory, at 0 K", "program": "dft", "known_error": "In our tests against measurements, in r²SCAN, electronic permittivities under 5, in transition metals' compounds, were typically 10% off (4 crystals), and static ones under 20 were 4% off (85, mostly measured at room temperature)."}, "notes": ["The indices and the reflectance, at normal incidence, hold well below the gap and above the vibrations, and the polarisability is by Clausius and Mossotti's relation. A single permittivity is a mean over directions, and the single index and the reflectance follow from the mean electronic permittivity. The principal indices are listed lowest first, and the birefringence is their spread.", "Tensors have x along a and y in the plane of a and b, and a Born tensor is that of the atom at its site's listed position, with a row for each direction of the field. An element's sites are numbered in the structure's order.", "The listed frequencies are harmonic, at Γ and transverse, with each degenerate set given once. Stability away from Γ wasn't calculated.", "The remaining notes are on the crystal's structure and ground state.", "The gap in r²SCAN is typically 20 to 30% too narrow, by our tests."], "caution": "Some of these results are doubtful; see the notes after them.", "values": {"static_permittivity": 12.8, "electronic_permittivity": 4.83, "ionic_permittivity": 7.97, "refractive_index": 2.2, "principal_refractive_indices": [2.173, 2.19, 2.23], "birefringence": 0.056, "reflectance_below_the_gap": 0.14, "electronic_polarisability_Å3_per_formula_unit": 20.1, "static_permittivity_tensor": [[12.4, 0, 0.4], [0, 12.3, 0], [0.4, 0, 13.7]], "electronic_permittivity_tensor": [[4.75, 0, -0.04], [0, 4.97, 0], [-0.04, 0, 4.77]], "born_charges_e": [{"site": "Sr1", "mean": 2.41, "tensor": [[2.98, 0, 0.01], [0, 2.82, 0], [0.22, 0, 1.43]]}, {"site": "Sr2", "mean": 2.46, "tensor": [[2.25, 0.06, 0.14], [0.23, 2.3, -0.04], [0.13, 0.25, 2.83]]}, {"site": "Sr3", "mean": 2.25, "tensor": [[2.33, -0.08, -0.22], [0.07, 2.14, 0.23], [-0.28, 0.28, 2.28]]}, {"site": "Sr4", "mean": 2.35, "tensor": [[2.08, -0.14, -0.27], [-0.27, 2.28, 0.05], [-0.21, 0.03, 2.7]]}, {"site": "Sr5", "mean": 2.46, "tensor": [[2.51, 0.06, 0.41], [0.11, 2.87, -0.45], [0.19, -0.33, 2.0]]}, {"site": "Mo1", "mean": 2.98, "tensor": [[2.55, 0, -0.65], [0, 3.26, 0], [-0.34, 0, 3.13]]}, {"site": "Mo2", "mean": 2.84, "tensor": [[2.74, -0.1, 0.02], [-0.01, 3.0, 0.05], [-0.09, 0.43, 2.76]]}, {"site": "N1", "mean": -2.51, "tensor": [[-2.02, 0.93, -0.7], [0.97, -2.61, 0.84], [-0.74, 0.94, -2.9]]}, {"site": "N2", "mean": -2.62, "tensor": [[-2.97, -0.99, 0.75], [-1.06, -2.82, 0.61], [0.56, 0.61, -2.07]]}, {"site": "N3", "mean": -2.57, "tensor": [[-3.48, 1.37, 0.43], [1.28, -2.37, -0.34], [0.53, -0.44, -1.87]]}, {"site": "N4", "mean": -2.47, "tensor": [[-1.78, -0.59, -0.12], [-0.63, -3.39, -1.01], [-0.19, -1.22, -2.24]]}, {"site": "N5", "mean": -2.46, "tensor": [[-2.44, -1.02, 0.91], [-1.09, -2.48, 0.68], [0.92, 0.54, -2.46]]}, {"site": "N6", "mean": -2.42, "tensor": [[-1.98, 0.1, -1.03], [0.01, -1.95, 0.69], [-0.76, 0.35, -3.33]]}], "infrared_active_frequencies_cm-1": [64, 65, 69, 70, 77, 90, 91, 95, 95, 102, 108, 111, 116, 121, 128, 134, 138, 145, 145, 152, 153, 160, 165, 169, 172, 172, 174, 181, 187, 190, 190, 200, 202, 216, 222, 226, 231, 242, 252, 253, 273, 294, 355, 364, 369, 369, 377, 382, 384, 395, 397, 412, 417, 424, 435, 454, 458, 674, 705, 707, 714, 725, 735, 742, 763, 771, 867, 868, 869], "permittivity_that_each_adds": [0.23, 0.0, 0.13, 0.15, 0.28, 0.0, 0.68, 0.03, 0.01, 0.0, 0.05, 0.0, 0.07, 0.0, 0.02, 0.18, 0.06, 0.12, 0.22, 0.05, 0.06, 0.2, 0.9, 0.61, 0.05, 0.0, 0.03, 0.0, 0.74, 0.0, 0.48, 0.02, 0.57, 0.1, 0.0, 0.12, 0.02, 0.01, 0.08, 0.02, 0.0, 0.04, 0.02, 0.01, 0.01, 0.01, 0.03, 0.14, 0.0, 0.0, 0.06, 0.01, 0.01, 0.02, 0.12, 0.04, 0.0, 0.18, 0.27, 0.27, 0.03, 0.24, 0.04, 0.06, 0.04, 0.01, 0.0, 0.0, 0.0], "other_optical_frequencies_cm-1": [62, 70, 73, 74, 76, 81, 83, 90, 94, 99, 105, 106, 112, 114, 125, 128, 132, 132, 139, 139, 143, 145, 149, 153, 156, 164, 165, 170, 174, 175, 185, 187, 193, 196, 202, 202, 206, 213, 220, 248, 254, 256, 270, 281, 301, 353, 364, 373, 379, 382, 387, 388, 395, 400, 409, 418, 430, 440, 445, 457, 692, 697, 706, 715, 721, 746, 764, 766, 778, 867, 870, 870], "highest_polar_longitudinal_frequency_cm-1": 871}, "structure": {"cell": {"a": 17.855, "b": 10.307, "c": 9.899, "beta": 98}, "sites": [["Sr", "4e", 0, 0.0136, 0.25], ["Sr", "8f", 0.0219, 0.3392, 0.588], ["Sr", "8f", 0.1537, 0.2344, 0.0998], ["Sr", "8f", 0.1773, 0.1279, 0.4542], ["Sr", "8f", 0.1859, 0.4651, 0.7983], ["Mo", "4e", 0, 0.3346, 0.25], ["Mo", "8f", 0.1758, 0.1479, 0.7882], ["N", "8f", 0.0505, 0.2224, 0.3776], ["N", "8f", 0.065, 0.4335, 0.1568], ["N", "8f", 0.0978, 0.2536, 0.8359], ["N", "8f", 0.1396, 0.0023, 0.6921], ["N", "8f", 0.2348, 0.2468, 0.684], ["N", "8f", 0.2396, 0.0947, 0.9432]], "relaxed_in": "r²SCAN", "starting_structure": "a measured one from the Crystallography Open Database"}, "ground_state": {"method": "r²SCAN", "program": "dft", "energy_above_hull_meV_per_atom": 0, "magnetic_order": "none"}, "notes_on_the_results": {"notes": ["The k-mesh may be coarse for the vibrations. It wasn't refined further, since a small error in their forces would change the static permittivity by under 4%.", "Of the 7.97 that the ions add to the mean permittivity, 0.90 comes from the vibration at 165 cm⁻¹ (kinetic energy 47% Sr, 33% N and 19% Mo), 0.74 from that at 187 cm⁻¹ (37% Mo, 34% Sr and 29% N) and 0.68 from that at 91 cm⁻¹ (81% Sr). The lowest vibration that adds 0.1 or more is at 64 cm⁻¹ (70% Sr, 18% N and 12% Mo), and adds 0.23. The polar vibrations' mean frequency, weighted by what each adds and taken over inverse squares, is 138 cm⁻¹.", "The lowest optical vibration's kinetic energy is 75% Sr, 14% Mo and 11% N, and the highest one's 99% N.", "The structure's symmetry forbids piezoelectricity."]}, "run_times": {"this_property": ["r²SCAN DFPT Γ-point phonons, permittivity and Born charges with their ground state (48 atoms, 24 k-points, further k-points of its own for the field's response): 12 s on one H100 GPU."]}}